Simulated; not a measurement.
{"formula": "Cd3SeS2", "space_group": "Fdd2", "property": "point defect", "of": {"defect": "Li on Cd's site", "site": ["Cd", "16b", 0.0073, 0.4174, 0.5066]}, "method": {"name": "r²SCAN+rVV10 supercell at one k-point, searched from several starting structures in PBEsol, corrected for its size, and set against HSE06's band edges", "program": "VASP 6.6.1, with our DFT code for the band edges and the permittivity, and pydefect 0.10.1 for the correction", "known_error": "Twenty-four acceptors' levels were 0.26 eV from measured ones on average, and mostly too deep, and localised holes were up to 0.8 eV too deep; formation energies were 0.5 eV off for Schottky and Frenkel pairs, nearly all in halides, and a like calculation of neutral oxygen vacancies was 0.8 eV off."}, "notes": ["Only the nearest neighbours are listed, so longer bonds may be left out.", "The remaining notes are on the crystal's structure and ground state.", "The gap in r²SCAN+rVV10 is typically 20 to 30% too narrow, by our tests."], "caution": "Some of these results are doubtful; see the notes after them.", "structure": {"cell": {"a": 8.391, "b": 25.18, "c": 11.857}, "sites": [["Cd", "16b", 0.0003, 0.2462, 0], ["Cd", "16b", 0.007, 0.0815, 0.5045], ["Cd", "16b", 0.0073, 0.4174, 0.5066], ["Se", "16b", 0.0007, 0.3317, 0.1283], ["S", "8a", 0, 0, 0.1292], ["S", "8a", 0, 0, 0.6293], ["S", "16b", 0.0004, 0.1656, 0.1284]], "relaxed_in": "r²SCAN+rVV10", "starting_structure": "a calculated one from the Alexandria database"}, "values": {"host_band_gap_eV": 1.89, "stable_charges": [0, -1], "further_charges_may_be_stable": true, "transition_levels": [{"charges": "0/-1", "above_valence_band_eV": 0.28, "below_conduction_band_eV": 1.62, "kind": "hole localised at the defect"}], "formation_energy_with_fermi_level_at_valence_band_top_eV": {"+1": 1.3, "0": 1.13, "-1": 1.41}, "formation_energy_with_fermi_level_in_mid_gap_eV": 0.46, "growth_for_these_energies": {"favours_the_defect": "most", "chemical_potentials_from_elements_at_0_K_eV": {"Li": -2.21, "Cd": -1.45}, "in_equilibrium_with": ["elemental Se", "solid CdS from the Materials Project", "solid CdSe from the Materials Project", "solid Li₂S from the Materials Project"]}, "unpaired_electrons": {"0": 1, "-1": 0}, "capture_of_a_carrier": {"charge_before": 0, "captures": "electron", "zero_phonon_line_eV": 1.62, "relaxation_energy_eV": 0.57, "mean_phonon_energy_meV": 21, "huang_rhys_factor": 27.5, "classical_barrier_to_nonradiative_capture_eV": 0.48, "emission_peak_if_radiative_eV": 1.05, "emission_width_at_300_K_eV": 0.41}}, "ground_state": {"method": "r²SCAN+rVV10", "program": "our DFT code", "energy_above_hull_meV_per_atom": 5, "magnetic_order": "none"}, "notes_on_the_results": {"notes": ["Charges from +1 to −1 were calculated, in a supercell of 72 atoms whose images lie 11.9 Å apart. There, at one mean-value k-point, away from Γ, VASP relaxed twelve defect structures with PBEsol, and then, with r²SCAN+rVV10, the best at each charge that the defect held. A relaxation stops, often at its first step in the second functional, once it is predicted to gain under 4 meV more in the first or 8 meV in the second, and that gain is counted. One that runs out of steps may have up to 50 meV left. The size correction (after Kumagai and Oba) uses a static permittivity of 9.3. Of three sites it is on the one that is lowest at a charge of −1, by 0.00 and 0.03 eV in PBEsol. Its other charges were started only there, and on another site its levels may differ.", "Aligned by the mean electrostatic potential, HSE06's valence-band top lies 0.33 eV below r²SCAN+rVV10's, and its conduction-band bottom 0.26 eV above r²SCAN+rVV10's, whose gap is 1.31 eV with the supercell's settings. Unless it is said below, a deep level stays put while those edges move, so its depth changes by that edge's shift.", "At the level (0/−1) the hole is localised on a single Se (one with 3 Cd and 1 Li neighbours). Its energy is taken from the orbital that it empties, in the distorted cell with that orbital filled, since r²SCAN would spread it out, and moves with the valence-band top from r²SCAN to HSE06. It isn't known whether the defect can turn positive, since no starting structure put a second hole into the first one's distortion.", "At a charge of −1, it has 3 S at 2.45 Å and 1 Se at 2.55 Å, where Cd had 3 S at 2.54 Å and 1 Se at 2.64 Å. At a charge of 0 the defect has the localised hole. 65% of its orbital is on one Se. The Se's bond to Li, of 2.55 Å, lengthens by 0.54 Å, and its 3 bonds to Cd, of 2.60 Å, lengthen by between 0.07 and 0.09 Å. The Se moves 0.38 Å relative to those neighbours.", "At a charge of +1 it or the atoms near it can rearrange, but the best such structure that was found misses being stable by 0.18 eV where it comes nearest: it has 3 S at 2.31 to 2.43 Å and 1 Se at 2.42 Å, where Cd had 3 S at 2.54 Å and 1 Se at 2.64 Å, and lies 0.4 Å off the site, and 2 S atoms have moved 1.1 Å off their sites, and two S have formed a bond of 2.12 Å.", "These energies put the crystal 5 meV per atom above its competing phases of other formulas, which is within the functional's error, so it is taken as level with them, which narrows the chemical potentials' range or fixes them.", "At a charge of 0 the defect can capture an electron from the conduction-band bottom, which frees 1.62 eV. The atoms then move, by 5.2 amu^½ Å in mass-weighted distance, and give 0.57 eV to phonons, so the emission peaks at 1.05 eV. Of that relaxation, 0.10 eV is the correction for the cell's size, mostly for the ions' polarisation beyond it. The motion and its forces are only those within the cell. By the forces that set off that motion, the phonons' mean energy is 21 meV, and so the Huang–Rhys factor is 27. That makes the band 0.25 eV wide at half its height in the cold, and 0.41 eV at 300 K. The two states' parabolas cross 0.48 eV up, which is the classical barrier to capture without light. Any error in HSE06's gap passes into these energies. Stiff modes rule the phonons' mean energy, so the Huang–Rhys factor is a lower bound. In our tests in GaN, this method's emission peaks were 0.15 to 0.9 eV too low.", "With the Fermi level less than 0.49 eV below the conduction-band bottom its energy is below zero, so it would form until it had pushed the Fermi level back."]}, "run_times": {"this_property": ["Our DFT code, r²SCAN single point (24 atoms, 25 k-points): 76 s on 4 vCPUs (AMD EPYC).", "Our DFT code, r²SCAN single point (24 atoms, 75 k-points): 25 s on 16 vCPUs (AMD EPYC).", "Our DFT code, r²SCAN single point with band energies (24 atoms, 25 k-points, bands at 33 k-points): 31 s on 16 vCPUs (AMD EPYC).", "Our DFT code, r²SCAN single point with band energies (24 atoms, 25 k-points, bands at 4 k-points): 43 s on 4 vCPUs (AMD EPYC).", "Our DFT code, HSE06 single point (24 atoms, 32 k-points): 5.1 min on 32 vCPUs (AMD EPYC).", "Our DFT code, r²SCAN single point with band energies (24 atoms, 32 k-points, bands at 4 k-points): 32 s on 4 vCPUs (AMD EPYC).", "Our DFT code, r²SCAN DFPT Γ-point phonons, permittivity and Born charges with their ground state (24 atoms, 48 k-points, 160-point k-mesh for the density and further k-points of its own for the field's response): 8.0 min on 16 vCPUs (AMD EPYC).", "pydefect, finite-size charge corrections, 15 runs: 2 to 4 s each on 4 vCPUs, summing to 35 s.", "Its runs, timed or not, include those on the perfect crystal, and any on an element, but not those behind its hull of competing phases."]}}